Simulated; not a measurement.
{"formula": "CaCuTeF", "space_group": "P4/nmm", "property": "refractive index and optical absorption", "method": {"name": "r²SCAN by independent particles, moved to HSE06's gap, without excitons, local fields, phonons or spin–orbit coupling", "program": "dft", "known_error": "In our tests on 54 crystals with direct gaps over 1.2 eV, it missed the refractive index measured below the gap by 3% on average, while Abbe numbers were about a quarter too high, and absorption near the edge was often only half the measured."}, "notes": ["If p, d or f levels of Te form a band edge, spin–orbit coupling mixes them, which can shrink the spread between polarisations.", "The onsets share the error of HSE06's gap. In our tests on 80 compounds of Cu or Ag, HSE06 missed the measured gap by 0.35 eV on average, and was usually too narrow.", "The remaining notes are on the crystal's structure and ground state.", "r²SCAN puts Cu's and Ag's filled d levels too high, so such a compound's gap is typically 0.6 to 1.1 eV too narrow, and can close.", "With spin–orbit coupling a gap in r²SCAN is usually too narrow, so it needn't be nearer the real one than the gap without."], "caution": "Some of these results are doubtful; see the notes after them.", "structure": {"origin_choice": 2, "cell": {"a": 4.064, "c": 9.116}, "sites": [["Ca", "2c", 0.25, 0.25, 0.364], ["Cu", "2a", 0.75, 0.25, 0], ["Te", "2c", 0.25, 0.25, 0.8142], ["F", "2b", 0.75, 0.25, 0.5]], "relaxed_in": "r²SCAN", "starting_structure": "a calculated one from the Alexandria database"}, "values": {"refractive_index_at_long_wavelengths": 2.58, "electronic_permittivity": 6.63, "refractive_index_at_589_nm": 2.8, "refractive_index_at_589_nm_by_polarisation": {"across c": 2.85, "along c": 2.7}, "birefringence_at_long_wavelengths": 0.09, "birefringence_at_589_nm": 0.146, "abbe_number": null, "onset_of_direct_absorption_at_1_per_μm_eV": 2.8, "onset_above_band_gap_eV": 0.06, "onset_of_direct_absorption_at_10_per_μm_eV": 3.24, "direct_absorption_at_589_nm_per_μm": 0, "efficiency_of_an_ideal_solar_cell_0.5_μm_thick_by_direct_absorption_percent": 7.0}, "ground_state": {"method": "r²SCAN", "program": "dft", "energy_above_hull_meV_per_atom": 49, "magnetic_order": "none"}, "notes_on_the_results": {"notes": ["Every transition is moved up by 0.49 eV, which makes the least direct gap 2.74 eV, as in HSE06. That is also its band gap.", "The transition across r²SCAN's least direct gap, at Γ, is allowed: its Kane energy 2|p|²/m is 1.75 eV, as a mean over polarisations (2.6 across c and 0.00 along c). Several states lie at each end, and the Kane energy is summed over those at one end.", "Some polarisation reaches 1 per μm at 2.78 eV, and at 3.15 eV all of them do, a spread of 0.37 eV. By axis, it is first reached at 2.78 eV across c and 3.15 eV along c.", "Up to 10 eV, the mean ε₂, smoothed by 0.1 eV, has peaks of 18 at 4.4 eV and 12 at 7.0 eV.", "The mean index rises by 0.2188 from 656 to 486 nm, for an Abbe number of 8.2, which doesn't count, since the crystal absorbs at or near those wavelengths.", "Sunlight (AM1.5G) offers 3.6 mA/cm² above the band gap of 2.74 eV, of which a film 500 nm thick on a mirror, with no reflection at its front, absorbs 3.1. With only the radiative loss of a perfect absorber with that gap, a film's efficiency would be 7.0%.", "Spin–orbit coupling, which is left out, narrows the least direct gap by 0.22 eV, and may move the onsets by as much."]}, "run_times": {"this_property": ["HSE06 single point with band energies (8 atoms, 64 k-points, bands at 2 k-points): 16 s on 16 vCPUs (AMD EPYC).", "r²SCAN single point with independent-particle optics, 2 runs (8 atoms, 100 k-points): 12 s (1 k-point for the optics, 24 empty bands) and 1.8 min (41 empty bands, k·p interpolation between the k-points) on 4 vCPUs (AMD EPYC).", "Together these used 12 vCPU-minutes."]}}